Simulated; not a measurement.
{"formula": "TlSrTeI", "space_group": "R3m", "property": "effective masses", "method": {"name": "r²SCAN+rVV10 without spin–orbit coupling or phonons, as the bare bands' conductivity masses, averaged over each edge's carriers at 300 K", "program": "The DFT code and BoltzTraP2 26.3.1", "known_error": "Without spin–orbit coupling, masses in compounds of Tl, Pb, Bi, Po or At can be far off, and in our tests on two lead chalcogenides were about four times the measured ones or more."}, "notes": ["A carrier's mass is the harmonic mean over directions.", "The distance to the next band is the least at one k-point, among the states within 0.1 eV of the edge.", "Spin–orbit coupling on its heavy atoms can change the masses markedly.", "Coordinates of k are in the reciprocal axes of the conventional cell.", "The remaining notes are on the crystal's structure and ground state.", "Without spin–orbit coupling, the gap in r²SCAN+rVV10 of a halide of Tl or Pb is typically about 10% too narrow.", "With spin–orbit coupling a gap in r²SCAN+rVV10 is usually too narrow, so it needn't be nearer the real one than the gap without."], "caution": "Some of these results are doubtful; see the notes after them.", "values": {"electron_mass_mₑ": 1.4, "electron_masses_by_direction_mₑ": {"in the ab plane": 1.1, "along c": 3.2}, "electron_density_of_states_mass_mₑ": 4.5, "effective_density_of_conduction_states_at_300_K_per_cm3": 2.4e+20, "conduction_bottom_at": "zone-boundary point k = (0.5, 0, 0.5)", "distance_to_the_next_conduction_band_eV": 0.32, "hole_mass_mₑ": 0.81, "hole_masses_by_direction_mₑ": {"in the ab plane": 1.1, "along c": 0.55}, "hole_density_of_states_mass_mₑ": 0.87, "effective_density_of_valence_states_at_300_K_per_cm3": 2e+19, "valence_top_at": "zone-boundary point k = (0, 0, 1.5)", "distance_to_the_next_valence_band_eV": 0.37}, "structure": {"cell": {"a": 4.687, "c": 25.457}, "sites": [["Tl", "3a", 0, 0, 0], ["Sr", "3a", 0, 0, 0.1876], ["Te", "3a", 0, 0, 0.5926], ["I", "3a", 0, 0, 0.7769]], "relaxed_in": "r²SCAN+rVV10", "starting_structure": "a calculated one from the Alexandria database"}, "ground_state": {"method": "r²SCAN+rVV10", "program": "dft", "energy_above_hull_meV_per_atom": 33, "magnetic_order": "none"}, "notes_on_the_results": {"notes": ["HSE06 puts the conduction bottom at zone-boundary point k = (0, 0, 1.5), so the electrons' masses may differ from these."]}, "run_times": {"this_property": ["r²SCAN+rVV10 single point with band energies, 2 runs (4 atoms, 64 k-points): 9 s (bands at 3 k-points) and 16 s (bands at 48 k-points) on 4 vCPUs (Intel Xeon).", "r²SCAN+rVV10 single point with band energies, 4 runs (4 atoms, 64 k-points): from 10 s to 15 s (both of those: bands at 320 k-points) on 16 vCPUs (Intel Xeon), summing to 50 s.", "BoltzTraP2, band interpolation and Boltzmann transport (4 atoms, 5 bands, 549 irreducible k-points): 21 s on 4 vCPUs (AMD EPYC).", "Together these used 16 vCPU-minutes."]}}